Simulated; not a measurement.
{"formula": "WNi14Ge", "space_group": "P4/mmm", "property": "orbital make-up of the electronic states", "method": {"name": "r²SCAN, with Löwdin's projections of the states", "program": "our DFT code", "known_error": "In our tests on 61 crystals, our DFT code and VASP agreed within 0.05 eV on a centre and 1 point on a share nine times in ten, but another choice of orbitals often changes a share by 10 to 60% of itself, and typically moves a centre by 0.1 eV, or by 0.3 for an early metal's d and 0.7 for a metal's p."}, "notes": ["Our DFT code projects the states on free atoms' orbitals, made orthogonal by Löwdin's method, and our own script averages over energy, so counts and shares are approximate.", "A shell's centre is the mean energy of the middle 80% of its filled states, over all its element's atoms, and its marks are the means around their 10% and 90% points. Its count includes its share of the bonds, so a formally empty shell has one too.", "Energies are from the Fermi level, and states are counted down to −12 eV, or −17 for W 5d, Ge 4s and Ge 4p. A shell may have gaps between its marks, so its centre is a mean and needn't be a level. Weight in a distant band can pull a mark far out, and the centre too.", "Densities of states are of both spins, and are converged to about 5%, except beside narrow peaks and in dips. Those at the Fermi level are averaged over about 0.1 eV, so beside a steep edge they take in its tail.", "The rest of the states lies in shells that aren't named, such as most elements' outer s, or in no orbital, as between the atoms. Most metals' empty p shells aren't projected on, so their neighbours' counts and shares take in part of that weight.", "These states are calculated without spin–orbit coupling, which would split W 5d.", "The remaining notes are on the crystal's structure and ground state.", "r²SCAN can give a metal moments that are too large, or that the real one lacks, and can choose the wrong order."], "caution": "The crystal's structure or ground state is in some doubt; see the notes after the results.", "structure": {"cell": {"a": 5.003, "c": 6.999}, "sites": [["W", "1a", 0, 0, 0], ["Ni", "1b", 0, 0, 0.5], ["Ni", "1d", 0.5, 0.5, 0.5], ["Ni", "2e", 0, 0.5, 0.5], ["Ni", "2f", 0, 0.5, 0], ["Ni", "8r", 0.2507, 0.2507, 0.2539], ["Ge", "1c", 0.5, 0.5, 0]], "relaxed_in": "r²SCAN", "starting_structure": "a calculated one from the Alexandria database"}, "values": {"filled_shells": {"W 5d": {"electrons_per_atom": 5.0, "centre_eV": -3.8, "lower_mark_eV": -5.7, "upper_mark_eV": -1.1}, "Ni 3d": {"electrons_per_atom": 8.8, "centre_eV": -2.25, "lower_mark_eV": -4.2, "upper_mark_eV": -0.7}, "Ge 4s": {"electrons_per_atom": 1.5, "centre_eV": -10.24, "lower_mark_eV": -11.5, "upper_mark_eV": -4.5}, "Ge 4p": {"electrons_per_atom": 3.2, "centre_eV": -5.11, "lower_mark_eV": -7.4, "upper_mark_eV": -2.0}}, "states_at_the_fermi_level_per_eV_per_atom": 1.13, "mean_states_per_eV_per_atom_in_ranges_from_the_fermi_level": {"−1.5 to 0 eV": 1.75, "−0.3 to 0 eV": 0.95, "0 to 0.3 eV": 0.89, "0 to 1.5 eV": 0.66}, "shares_at_the_fermi_level_percent": {"Ni 3d": 90, "W 5d": 4, "Ge 4p": 1, "the rest": 5}, "states_at_the_fermi_level_per_eV_per_atom_of_its_element": {"W 5d": 0.71, "Ni 3d": 1.15, "Ge 4s": 0.049, "Ge 4p": 0.18}}, "ground_state": {"method": "r²SCAN", "program": "our DFT code", "energy_above_hull_meV_per_atom": 51, "magnetic_order": "antiferromagnetic", "kind_of_order_is_decided_in_this_method": false}, "notes_on_the_results": {"notes": ["Within 1.5 eV of the Fermi level the density of states, per eV and atom and averaged over about 0.1 eV, is highest (2.68) at the lower end of that range. Within 1.5 eV of the Fermi level it is lowest (0.41) at the upper end of that range.", "The remaining notes are on the crystal's structure and ground state.", "The magnetic order is undecided, since the lowest states are too close to rank with confidence."]}, "run_times": {"this_property": ["Our DFT code, r²SCAN single point with density of states (32 atoms, 147 k-points, 845-point k-mesh for the density of states, spin-polarised): 3.0 min on 16 vCPUs (Intel Xeon)."]}}